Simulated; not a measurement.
{"material": "amorphous Sc₀.₇Zr₀.₃O₁N₀.₄₃ on Ge", "family": "amorphous insulators on silicon, germanium and other cubic channels", "design": {"channel": "Ge", "host": "Sc", "guest": "Zr", "share": 0.3, "nitrogen": 0.3}, "what": "one periodic stack of amorphous Sc₀.₇Zr₀.₃O₁N₀.₄₃ and Ge(001), with two interfaces", "formula": "Sc37Zr16Ge88N27O63", "method": "A stack is periodic, with two abrupt interfaces on Ge(001), and has no native oxide, interlayer, hydrogen or fixed charge. The insulator has just enough extra anions to take the electrons of the faces' cut bonds. The insulator was melted and quenched between the faces by the learned potential PET-MAD, with every mass set to 25 u, under restraints that keep the channel whole, its back bonds free of anions, the anions apart and the film unpolarised. Then r²SCAN relaxed it for up to about eight steps at one k-point, with the channel's inner planes held, and lined up the two sides by the potentials at their atoms. The insulator's edges are medians over 6 cells of the glass alone, which PET-MAD quenched and r²SCAN relaxed. They are from PBE0 with 1/ε∞ of exact exchange, in one snapshot of PET-MAD's zero-point and 300 K vibrations. The channel's edges are HSE06's at r²SCAN's lattice, with the valence edge raised as spin–orbit coupling raises r²SCAN's. The code is our DFT code, but for the channel's lattice and spin–orbit shift and the glass's ε∞, which are VASP's.", "check_against_measurements": {"summary": "This method failed its check, against internal photoemission from one group on 12 channels and photoemission from seven groups on silicon. Between channels, a change in the insulator's conduction edge over the channel's valence edge was 0.68 eV off (root mean square), where 0.5 was allowed and predicting no change gives 0.70. A change of insulator was 0.69 eV off for electrons, against 0.64, and 0.87 for holes, against 0.92. Without silica, both were about twice as far off as predicting no change. Against internal photoemission, the conduction edges of insulators other than silica lay 0.5 eV too low on silicon, on average, and 0.5 eV too high on germanium. Barriers for holes were 0.7 eV too high on average, and Al₂O₃'s and HfO₂'s on silicon 0.9 to 2.3 eV too high. Nine of the alloy channels weren't compared, SiGe among them. The channel's gap, which the barrier for electrons subtracts, is unchecked, as are the density, the permittivity and the bonds.", "properties": {}}, "caveats": ["The potential feels no long-range field, and it sets where the ions near the interface end up, and so the interface's dipole. Melting eight pairs again in r²SCAN moved their mean barriers by up to 0.7 eV, and the standard errors leave that out.", "A stack has a gap if r²SCAN gives it over 0.3 eV at its one k-point. The others are averaged in, and the mean is unsound if they are the majority.", "By our own rule, a cell is partly crystallised if its cations' strongest Bragg peak is over half a perfect crystal's. Glassy ones have 0.15 to 0.4 of it, and some lie between.", "The hybrid's gaps of these glasses can miss those of real films by about 2 eV either way. Silica's is 9.9 eV against a measured 8.9 (Afanas'ev and Stesmans, 2000)."], "this_stack": {"electron_barrier_ev": 1.791, "hole_barrier_ev": 1.479, "r2scan_gap_at_one_k_point_ev": 0.448}, "mean_of_all_stacks": {"electron_barrier_ev": 1.889, "hole_barrier_ev": 1.379, "percent_with_a_gap": 50.0}, "partly_crystallised": false, "strongest_bragg_peak_of_the_cations": 0.304, "mean_atom_of_the_channel_faces": {"bonds_to_insulator_anions": 1.875, "bonds_to_insulator_cations": 0.062, "bonds_along_the_face": 0.125, "share_with_under_four_bonds": 0.0}, "largest_force_left_ev_angstrom": 0.235, "quench_ps": 13.8, "structure_from_learned_potential": {"lattice_angstrom": [[11.361, 0.0, 0.0], [0.0, 11.361, 0.0], [0.0, 0.0, 31.409]], "sites_fractional": [["Ge", 0.0426, 0.0513, 0.449], ["Ge", 0.2003, 0.2209, 0.4587], ["Ge", 0.0127, 0.5136, 0.4481], ["Ge", 0.2274, 0.7325, 0.4545], ["Ge", 0.5269, 0.0069, 0.4554], ["Ge", 0.7345, 0.2316, 0.4587], ["Ge", 0.5118, 0.5365, 0.4654], ["Ge", 0.7168, 0.75, 0.4546], ["Ge", 0.1296, 0.3705, 0.4063], ["Ge", 0.3718, 0.1273, 0.4161], ["Ge", 0.1258, 0.8813, 0.4091], ["Ge", 0.3738, 0.6219, 0.4093], ["Ge", 0.6179, 0.383, 0.4169], ["Ge", 0.8751, 0.1345, 0.4056], ["Ge", 0.6213, 0.8791, 0.4023], ["Ge", 0.8635, 0.6325, 0.41], ["Ge", 0.0001, 0.2536, 0.3604], ["Ge", 0.2561, 0.0021, 0.3643], ["Ge", 0.9972, 0.7532, 0.3641], ["Ge", 0.2531, 0.5001, 0.3622], ["Ge", 0.4977, 0.253, 0.3674], ["Ge", 0.7547, 0.0021, 0.361], ["Ge", 0.4947, 0.7475, 0.3619], ["Ge", 0.7461, 0.4977, 0.3653], ["Ge", 0.125, 0.125, 0.3165], ["Ge", 0.375, 0.375, 0.3165], ["Ge", 0.125, 0.625, 0.3165], ["Ge", 0.375, 0.875, 0.3165], ["Ge", 0.625, 0.125, 0.3165], ["Ge", 0.875, 0.375, 0.3165], ["Ge", 0.625, 0.625, 0.3165], ["Ge", 0.875, 0.875, 0.3165], ["Ge", 0.0, 0.0, 0.2713], ["Ge", 0.25, 0.25, 0.2713], ["Ge", 0.0, 0.5, 0.2713], ["Ge", 0.25, 0.75, 0.2713], ["Ge", 0.5, 0.0, 0.2713], ["Ge", 0.75, 0.25, 0.2713], ["Ge", 0.5, 0.5, 0.2713], ["Ge", 0.75, 0.75, 0.2713], ["Ge", 0.125, 0.375, 0.2261], ["Ge", 0.375, 0.125, 0.2261], ["Ge", 0.125, 0.875, 0.2261], ["Ge", 0.375, 0.625, 0.2261], ["Ge", 0.625, 0.375, 0.2261], ["Ge", 0.875, 0.125, 0.2261], ["Ge", 0.625, 0.875, 0.2261], ["Ge", 0.875, 0.625, 0.2261], ["Ge", 0.0, 0.25, 0.1809], ["Ge", 0.25, 0.0, 0.1809], ["Ge", 0.0, 0.75, 0.1809], ["Ge", 0.25, 0.5, 0.1809], ["Ge", 0.5, 0.25, 0.1809], ["Ge", 0.75, 0.0, 0.1809], ["Ge", 0.5, 0.75, 0.1809], ["Ge", 0.75, 0.5, 0.1809], ["Ge", 0.125, 0.125, 0.1356], ["Ge", 0.375, 0.375, 0.1356], ["Ge", 0.125, 0.625, 0.1356], ["Ge", 0.375, 0.875, 0.1356], ["Ge", 0.625, 0.125, 0.1356], ["Ge", 0.875, 0.375, 0.1356], ["Ge", 0.625, 0.625, 0.1356], ["Ge", 0.875, 0.875, 0.1356], ["Ge", 0.008, 0.9925, 0.0891], ["Ge", 0.2547, 0.2449, 0.0878], ["Ge", 0.0067, 0.5005, 0.0878], ["Ge", 0.2519, 0.7442, 0.0905], ["Ge", 0.5106, 0.9982, 0.0885], ["Ge", 0.7538, 0.2429, 0.0903], ["Ge", 0.5044, 0.4983, 0.0914], ["Ge", 0.7545, 0.7487, 0.087], ["Ge", 0.1296, 0.3701, 0.0405], ["Ge", 0.385, 0.1181, 0.0424], ["Ge", 0.1362, 0.867, 0.0433], ["Ge", 0.385, 0.6259, 0.0461], ["Ge", 0.6321, 0.376, 0.0483], ["Ge", 0.8791, 0.114, 0.0448], ["Ge", 0.6472, 0.889, 0.0385], ["Ge", 0.8919, 0.634, 0.0414], ["Ge", 0.9735, 0.2594, 0.9983], ["Ge", 0.2698, 0.9802, 0.9974], ["Ge", 0.0017, 0.7734, 0.9894], ["Ge", 0.2923, 0.4754, 0.9999], ["Ge", 0.5074, 0.2624, 0.9988], ["Ge", 0.8013, 0.9881, 0.9831], ["Ge", 0.4902, 0.7768, 0.0028], ["Ge", 0.7779, 0.4799, 0.0052], ["O", 0.0311, 0.5354, 0.8793], ["Sc", 0.8604, 0.5057, 0.6207], ["O", 0.3158, 0.5705, 0.6527], ["O", 0.5527, 0.4575, 0.8894], ["Sc", 0.7696, 0.784, 0.5603], ["O", 0.3044, 0.5135, 0.8582], ["Sc", 0.9687, 0.0314, 0.9122], ["N", 0.3239, 0.3365, 0.5893], ["N", 0.3607, 0.9804, 0.7491], ["Sc", 0.3009, 0.5438, 0.7187], ["O", 0.7151, 0.5424, 0.9603], ["Sc", 0.9824, 0.295, 0.5318], ["O", 0.4131, 0.0848, 0.5781], ["O", 0.7983, 0.6618, 0.7099], ["O", 0.1966, 0.9766, 0.5744], ["N", 0.1989, 0.2828, 0.513], ["Sc", 0.0235, 0.9941, 0.5635], ["O", 0.3949, 0.1803, 0.6975], ["O", 0.1625, 0.979, 0.7035], ["Sc", 0.4571, 0.9826, 0.8032], ["N", 0.8917, 0.2971, 0.7644], ["Sc", 0.0498, 0.4031, 0.7292], ["O", 0.0243, 0.8198, 0.7513], ["Zr", 0.9852, 0.0213, 0.7026], ["O", 0.7848, 0.8403, 0.4957], ["Sc", 0.3675, 0.6758, 0.8318], ["Sc", 0.2666, 0.165, 0.57], ["Sc", 0.7062, 0.7878, 0.6809], ["O", 0.9063, 0.0502, 0.8498], ["Zr", 0.716, 0.9979, 0.754], ["N", 0.3925, 0.7756, 0.584], ["O", 0.5355, 0.7253, 0.9522], ["Zr", 0.8047, 0.2659, 0.7093], ["Sc", 0.0031, 0.1671, 0.7928], ["O", 0.5061, 0.3489, 0.786], ["Sc", 0.9126, 0.406, 0.8185], ["O", 0.5485, 0.6766, 0.6817], ["O", 0.8054, 0.8108, 0.6251], ["N", 0.987, 0.0167, 0.5011], ["O", 0.0822, 0.1776, 0.7319], ["N", 0.1453, 0.0509, 0.8956], ["Sc", 0.1943, 0.1543, 0.9434], ["Zr", 0.2067, 0.9139, 0.8575], ["N", 0.3616, 0.0115, 0.8586], ["O", 0.9794, 0.6224, 0.6501], ["O", 0.6933, 0.4965, 0.6228], ["N", 0.9369, 0.5307, 0.7659], ["O", 0.5181, 0.7028, 0.8717], ["Sc", 0.5339, 0.2889, 0.7265], ["N", 0.5972, 0.8832, 0.7267], ["O", 0.2458, 0.7902, 0.8074], ["Zr", 0.9489, 0.8995, 0.8082], ["Zr", 0.0259, 0.2591, 0.6347], ["Sc", 0.2095, 0.9723, 0.6402], ["O", 0.1992, 0.1582, 0.6378], ["Zr", 0.3365, 0.4077, 0.8017], ["Zr", 0.598, 0.3466, 0.8427], ["O", 0.6191, 0.9785, 0.6408], ["Zr", 0.2623, 0.1255, 0.7373], ["Sc", 0.2195, 0.8541, 0.7496], ["Sc", 0.5012, 0.016, 0.6928], ["N", 0.7875, 0.0705, 0.9322], ["Sc", 0.6589, 0.7455, 0.8291], ["N", 0.4184, 0.529, 0.5121], ["Sc", 0.3153, 0.3085, 0.6521], ["O", 0.2961, 0.2109, 0.7911], ["O", 0.2149, 0.3019, 0.9072], ["N", 0.0524, 0.6871, 0.9456], ["O", 0.8219, 0.9288, 0.6962], ["Sc", 0.9355, 0.6833, 0.8939], ["O", 0.9623, 0.3813, 0.5903], ["O", 0.2871, 0.7662, 0.8899], ["O", 0.901, 0.0367, 0.7615], ["N", 0.4196, 0.2748, 0.862], ["O", 0.6174, 0.0601, 0.806], ["O", 0.3841, 0.929, 0.6528], ["N", 0.6772, 0.4056, 0.7122], ["Zr", 0.4953, 0.7345, 0.7448], ["O", 0.4377, 0.4058, 0.689], ["O", 0.0117, 0.9492, 0.6369], ["O", 0.7607, 0.6748, 0.878], ["N", 0.653, 0.1446, 0.719], ["O", 0.0365, 0.1708, 0.5763], ["O", 0.101, 0.6335, 0.4722], ["O", 0.5777, 0.9589, 0.8916], ["Sc", 0.3601, 0.7405, 0.6471], ["O", 0.9247, 0.3806, 0.6763], ["Sc", 0.232, 0.1844, 0.8511], ["O", 0.9797, 0.462, 0.501], ["O", 0.2736, 0.5268, 0.9471], ["O", 0.0192, 0.8186, 0.8607], ["Sc", 0.0177, 0.6158, 0.5361], ["O", 0.49, 0.8084, 0.8045], ["O", 0.6591, 0.201, 0.8733], ["O", 0.2267, 0.403, 0.7511], ["N", 0.8459, 0.3484, 0.9827], ["N", 0.8336, 0.2243, 0.5047], ["O", 0.3747, 0.1357, 0.9427], ["N", 0.919, 0.8926, 0.9628], ["Sc", 0.9864, 0.7768, 0.6212], ["Zr", 0.8075, 0.0338, 0.5077], ["Sc", 0.1792, 0.6215, 0.9076], ["N", 0.9014, 0.1458, 0.6646], ["O", 0.7313, 0.4426, 0.814], ["Sc", 0.2221, 0.797, 0.5635], ["N", 0.7714, 0.8795, 0.8124], ["O", 0.8287, 0.9829, 0.5689], ["O", 0.5918, 0.233, 0.9523], ["O", 0.1213, 0.0082, 0.8047], ["Zr", 0.7739, 0.2509, 0.929], ["N", 0.391, 0.5721, 0.7769], ["O", 0.4032, 0.3727, 0.9777], ["Sc", 0.7948, 0.9993, 0.6347], ["O", 0.1804, 0.774, 0.6326], ["O", 0.6395, 0.6505, 0.7756], ["N", 0.2871, 0.7691, 0.5045], ["O", 0.6078, 0.8198, 0.5626], ["Zr", 0.4659, 0.7444, 0.5238], ["O", 0.1598, 0.5648, 0.5698], ["N", 0.0085, 0.2017, 0.9452], ["Sc", 0.0401, 0.3493, 0.8951], ["Sc", 0.5787, 0.5031, 0.6664], ["Sc", 0.372, 0.4013, 0.9059], ["Sc", 0.4537, 0.8357, 0.9083], ["Zr", 0.4826, 0.1265, 0.8957], ["O", 0.1505, 0.3782, 0.6623], ["O", 0.126, 0.5738, 0.7087], ["O", 0.0315, 0.7956, 0.5594], ["Zr", 0.7537, 0.5252, 0.7541], ["O", 0.3852, 0.8769, 0.976], ["O", 0.4907, 0.9079, 0.496], ["N", 0.6522, 0.0944, 0.4734], ["Zr", 0.2814, 0.4395, 0.5414], ["N", 0.6093, 0.659, 0.4823], ["O", 0.8593, 0.3388, 0.8824], ["O", 0.3278, 0.7377, 0.7166], ["Sc", 0.1479, 0.5535, 0.6403], ["Sc", 0.7244, 0.0233, 0.8589], ["Sc", 0.9763, 0.6631, 0.7236], ["O", 0.8707, 0.6284, 0.5697], ["Sc", 0.6275, 0.6069, 0.9138], ["Sc", 0.4909, 0.9394, 0.5943], ["N", 0.0703, 0.2899, 0.8348]]}, "structure_after_r2scan": {"lattice_angstrom": [[11.361, 0.0, 0.0], [0.0, 11.361, 0.0], [0.0, 0.0, 31.409]], "sites_fractional": [["Ge", 0.0388, 0.0507, 0.4513], ["Ge", 0.1946, 0.2196, 0.4598], ["Ge", 0.0048, 0.5086, 0.4483], ["Ge", 0.2159, 0.7277, 0.4561], ["Ge", 0.5179, 0.001, 0.454], ["Ge", 0.7266, 0.2221, 0.4591], ["Ge", 0.5032, 0.531, 0.468], ["Ge", 0.7076, 0.7419, 0.4549], ["Ge", 0.1242, 0.3679, 0.407], ["Ge", 0.3658, 0.1249, 0.4168], ["Ge", 0.1195, 0.8795, 0.4082], ["Ge", 0.3673, 0.6208, 0.409], ["Ge", 0.6138, 0.3787, 0.4149], ["Ge", 0.8738, 0.1276, 0.4046], ["Ge", 0.6169, 0.8745, 0.4026], ["Ge", 0.8578, 0.6285, 0.4109], ["Ge", 0.9966, 0.2512, 0.3603], ["Ge", 0.253, 0.0004, 0.3642], ["Ge", 0.9933, 0.7491, 0.3644], ["Ge", 0.2495, 0.4962, 0.3624], ["Ge", 0.4928, 0.2481, 0.3671], ["Ge", 0.7503, 0.9982, 0.3612], ["Ge", 0.4923, 0.744, 0.3614], ["Ge", 0.7439, 0.4961, 0.3646], ["Ge", 0.125, 0.125, 0.3165], ["Ge", 0.375, 0.375, 0.3165], ["Ge", 0.125, 0.625, 0.3165], ["Ge", 0.375, 0.875, 0.3165], ["Ge", 0.625, 0.125, 0.3165], ["Ge", 0.875, 0.375, 0.3165], ["Ge", 0.625, 0.625, 0.3165], ["Ge", 0.875, 0.875, 0.3165], ["Ge", 0.0, 0.0, 0.2713], ["Ge", 0.25, 0.25, 0.2713], ["Ge", 0.0, 0.5, 0.2713], ["Ge", 0.25, 0.75, 0.2713], ["Ge", 0.5, 0.0, 0.2713], ["Ge", 0.75, 0.25, 0.2713], ["Ge", 0.5, 0.5, 0.2713], ["Ge", 0.75, 0.75, 0.2713], ["Ge", 0.125, 0.375, 0.2261], ["Ge", 0.375, 0.125, 0.2261], ["Ge", 0.125, 0.875, 0.2261], ["Ge", 0.375, 0.625, 0.2261], ["Ge", 0.625, 0.375, 0.2261], ["Ge", 0.875, 0.125, 0.2261], ["Ge", 0.625, 0.875, 0.2261], ["Ge", 0.875, 0.625, 0.2261], ["Ge", 0.0, 0.25, 0.1809], ["Ge", 0.25, 0.0, 0.1809], ["Ge", 0.0, 0.75, 0.1809], ["Ge", 0.25, 0.5, 0.1809], ["Ge", 0.5, 0.25, 0.1809], ["Ge", 0.75, 0.0, 0.1809], ["Ge", 0.5, 0.75, 0.1809], ["Ge", 0.75, 0.5, 0.1809], ["Ge", 0.125, 0.125, 0.1356], ["Ge", 0.375, 0.375, 0.1356], ["Ge", 0.125, 0.625, 0.1356], ["Ge", 0.375, 0.875, 0.1356], ["Ge", 0.625, 0.125, 0.1356], ["Ge", 0.875, 0.375, 0.1356], ["Ge", 0.625, 0.625, 0.1356], ["Ge", 0.875, 0.875, 0.1356], ["Ge", 0.0039, 0.9989, 0.0878], ["Ge", 0.2488, 0.2473, 0.0895], ["Ge", 0.0053, 0.4988, 0.0888], ["Ge", 0.2478, 0.7532, 0.0885], ["Ge", 0.5142, 0.9927, 0.0908], ["Ge", 0.7479, 0.2505, 0.0891], ["Ge", 0.5001, 0.5016, 0.0917], ["Ge", 0.7538, 0.7479, 0.0884], ["Ge", 0.12, 0.365, 0.0401], ["Ge", 0.3965, 0.1296, 0.0503], ["Ge", 0.1327, 0.8799, 0.0376], ["Ge", 0.3768, 0.6243, 0.046], ["Ge", 0.6322, 0.393, 0.0449], ["Ge", 0.8663, 0.116, 0.0438], ["Ge", 0.6442, 0.8822, 0.0389], ["Ge", 0.8907, 0.6336, 0.0435], ["Ge", 0.953, 0.2626, 0.9972], ["Ge", 0.3116, 0.9907, 0.0008], ["Ge", 0.9927, 0.769, 0.9915], ["Ge", 0.2805, 0.4708, 0.0026], ["Ge", 0.5021, 0.2675, 0.0035], ["Ge", 0.7895, 0.9827, 0.9834], ["Ge", 0.4943, 0.7622, 0.0031], ["Ge", 0.7793, 0.4954, 0.9984], ["O", 0.0081, 0.5207, 0.8839], ["Sc", 0.8383, 0.5008, 0.6227], ["O", 0.2955, 0.5634, 0.6551], ["O", 0.5319, 0.4417, 0.8932], ["Sc", 0.7529, 0.7785, 0.5616], ["O", 0.2768, 0.4963, 0.8634], ["Sc", 0.9464, 0.9891, 0.9072], ["N", 0.3053, 0.3292, 0.5926], ["N", 0.3464, 0.95, 0.7494], ["Sc", 0.2797, 0.5318, 0.722], ["O", 0.7576, 0.5717, 0.9489], ["Sc", 0.9693, 0.2915, 0.5325], ["O", 0.3975, 0.0772, 0.5757], ["O", 0.7704, 0.6571, 0.7107], ["O", 0.1814, 0.9678, 0.5768], ["N", 0.19, 0.2795, 0.5144], ["Sc", 0.0096, 0.9882, 0.5656], ["O", 0.3751, 0.1696, 0.7009], ["O", 0.1384, 0.9604, 0.7059], ["Sc", 0.4241, 0.9991, 0.8076], ["N", 0.8749, 0.2731, 0.7653], ["Sc", 0.0326, 0.3849, 0.7293], ["O", 0.9985, 0.7948, 0.756], ["Zr", 0.9642, 0.0194, 0.7033], ["O", 0.7742, 0.8322, 0.4963], ["Sc", 0.3419, 0.657, 0.8341], ["Sc", 0.2496, 0.1579, 0.5718], ["Sc", 0.6827, 0.7842, 0.6811], ["O", 0.8855, 0.0467, 0.8477], ["Zr", 0.6972, 0.9988, 0.7558], ["N", 0.3781, 0.7656, 0.5854], ["O", 0.5279, 0.7092, 0.9517], ["Zr", 0.7796, 0.2664, 0.7105], ["Sc", 0.9898, 0.1511, 0.7965], ["O", 0.4682, 0.3313, 0.7916], ["Sc", 0.8728, 0.3916, 0.8147], ["O", 0.5179, 0.683, 0.6825], ["O", 0.7864, 0.806, 0.6256], ["N", 0.9768, 0.009, 0.5016], ["O", 0.0691, 0.1625, 0.7345], ["N", 0.1182, 0.0391, 0.8976], ["Sc", 0.1471, 0.1442, 0.9462], ["Zr", 0.1819, 0.8947, 0.8608], ["N", 0.3384, 0.9914, 0.8676], ["O", 0.9589, 0.6165, 0.6522], ["O", 0.6705, 0.5021, 0.6267], ["N", 0.8984, 0.5165, 0.7665], ["O", 0.4948, 0.6882, 0.872], ["Sc", 0.5069, 0.2871, 0.7303], ["N", 0.5816, 0.889, 0.725], ["O", 0.2176, 0.7696, 0.8117], ["Zr", 0.9238, 0.8857, 0.8093], ["Zr", 0.0049, 0.2537, 0.6345], ["Sc", 0.1905, 0.9628, 0.6428], ["O", 0.1819, 0.1482, 0.6403], ["Zr", 0.2956, 0.3916, 0.8047], ["Zr", 0.5676, 0.3275, 0.8457], ["O", 0.6015, 0.9784, 0.6396], ["Zr", 0.2454, 0.0997, 0.7395], ["Sc", 0.1839, 0.8353, 0.7542], ["Sc", 0.4906, 0.0202, 0.6907], ["N", 0.7711, 0.052, 0.9305], ["Sc", 0.6275, 0.7475, 0.8284], ["N", 0.4068, 0.5232, 0.5133], ["Sc", 0.2918, 0.2989, 0.6557], ["O", 0.3005, 0.1567, 0.7958], ["O", 0.195, 0.2824, 0.9125], ["N", 0.0316, 0.675, 0.9482], ["O", 0.8026, 0.9269, 0.696], ["Sc", 0.8927, 0.6436, 0.9058], ["O", 0.9355, 0.3723, 0.5907], ["O", 0.2647, 0.752, 0.8936], ["O", 0.8867, 0.0203, 0.7629], ["N", 0.4006, 0.2467, 0.8723], ["O", 0.5926, 0.0633, 0.8067], ["O", 0.3664, 0.9235, 0.6532], ["N", 0.6487, 0.4062, 0.7153], ["Zr", 0.4589, 0.7711, 0.7462], ["O", 0.4139, 0.4, 0.6916], ["O", 0.9923, 0.9453, 0.6366], ["O", 0.7356, 0.6645, 0.8723], ["N", 0.6324, 0.1455, 0.7195], ["O", 0.0275, 0.1663, 0.5761], ["O", 0.0911, 0.6293, 0.4722], ["O", 0.5578, 0.9517, 0.893], ["Sc", 0.3444, 0.7329, 0.6497], ["O", 0.9025, 0.3762, 0.6772], ["Sc", 0.2251, 0.1615, 0.8564], ["O", 0.9682, 0.4573, 0.501], ["O", 0.2552, 0.5167, 0.9497], ["O", 0.9882, 0.8318, 0.8682], ["Sc", 0.0018, 0.6103, 0.5372], ["O", 0.4632, 0.8182, 0.8088], ["O", 0.6391, 0.19, 0.8781], ["O", 0.2095, 0.3735, 0.7491], ["N", 0.8292, 0.3535, 0.9789], ["N", 0.826, 0.2148, 0.5041], ["O", 0.3257, 0.0878, 0.9548], ["N", 0.9047, 0.8832, 0.966], ["Sc", 0.9693, 0.7707, 0.6225], ["Zr", 0.7971, 0.0219, 0.5074], ["Sc", 0.156, 0.6092, 0.9101], ["N", 0.88, 0.1435, 0.6651], ["O", 0.6964, 0.4257, 0.8137], ["Sc", 0.2071, 0.7884, 0.5659], ["N", 0.7446, 0.879, 0.8124], ["O", 0.8143, 0.9762, 0.5686], ["O", 0.564, 0.2055, 0.9568], ["O", 0.1062, 0.9836, 0.8046], ["Zr", 0.7758, 0.2343, 0.9274], ["N", 0.3482, 0.5484, 0.7827], ["O", 0.3877, 0.3629, 0.9804], ["Sc", 0.7775, 0.9953, 0.635], ["O", 0.1608, 0.7642, 0.6335], ["O", 0.5979, 0.6577, 0.7749], ["N", 0.2728, 0.7584, 0.5065], ["O", 0.5909, 0.8183, 0.5623], ["Zr", 0.4534, 0.7398, 0.5244], ["O", 0.1404, 0.5541, 0.5716], ["N", 0.9725, 0.1974, 0.9434], ["Sc", 0.0289, 0.338, 0.8904], ["Sc", 0.5501, 0.5064, 0.6689], ["Sc", 0.3491, 0.3911, 0.9103], ["Sc", 0.4323, 0.8245, 0.907], ["Zr", 0.4665, 0.1087, 0.9072], ["O", 0.1265, 0.3698, 0.6628], ["O", 0.1016, 0.5549, 0.7124], ["O", 0.0163, 0.7886, 0.5607], ["Zr", 0.7139, 0.5313, 0.7562], ["O", 0.3961, 0.8723, 0.9772], ["O", 0.4758, 0.8975, 0.4925], ["N", 0.6433, 0.0877, 0.4732], ["Zr", 0.2679, 0.4324, 0.5444], ["N", 0.5998, 0.6534, 0.4839], ["O", 0.8491, 0.3188, 0.8779], ["O", 0.2965, 0.7257, 0.7197], ["Sc", 0.1286, 0.5483, 0.6428], ["Sc", 0.7012, 0.0191, 0.8587], ["Sc", 0.9485, 0.6449, 0.7246], ["O", 0.8554, 0.6222, 0.5712], ["Sc", 0.6113, 0.5967, 0.9104], ["Sc", 0.4718, 0.9338, 0.5951], ["N", 0.0836, 0.2781, 0.832]]}, "definitions": "The barrier for holes is the channel's valence edge less the insulator's, and that for electrons is the insulator's conduction edge less the channel's. By our own rule, the glass's valence edge passes over one filled level for every 20 anions, which in oxides usually puts it 0.2 to 0.7 eV under the highest, and with nitrogen can put it further. Its conduction edge passes over up to as many empty levels that are spread over fewer than ten atoms.", "run_times": ["r²SCAN and HSE06 on the channel's crystal in our DFT code (8 atoms): 44 s on 16 vCPUs (Intel Xeon).", "melt, quench and vibrations of the glass with PET-MAD, 6 runs (107 atoms): 823 to 3,523 s each on 4 vCPUs (AMD EPYC, Intel Xeon).", "r²SCAN relaxation of the glass in our DFT code, 6 runs (107 atoms): 228 to 383 s each on 16 vCPUs (AMD EPYC, Intel Xeon).", "levels of the glass in our DFT code, once with HSE06 and twice with dielectric-dependent PBE0, 6 runs (107 atoms): 353 to 442 s each on 16 vCPUs (AMD EPYC, Intel Xeon).", "melt and quench of the insulator on the channel with PET-MAD, 10 runs (231 atoms): 633 to 2,137 s each on 16 vCPUs (AMD EPYC, Intel Xeon).", "r²SCAN relaxation of the stack in our DFT code, 10 runs (231 atoms): 334 to 1,111 s each on 16 vCPUs (AMD EPYC, Intel Xeon)."]}